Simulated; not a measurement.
{"formula": "Hf4ZrRu5", "space_group": "P4/mmm", "property": "plasma frequency and Fermi velocity", "method": {"name": "r²SCAN", "program": "The DFT code and BoltzTraP2 26.3.1", "known_error": "In our tests on 28 metals, its plasma frequencies missed the measured ones by 13% in the median and were mostly too high, most of all in the magnets Fe and FeSn, at 1.7 and 2.6 times the measured."}, "notes": ["BoltzTraP2 interpolated the bands from 1965 irreducible k-points. The sums over the Fermi surface are at 300 K, without spin–orbit coupling. The plasma frequency is Drude's, unscreened. All electrons are taken to have one mean free path λ, which isn't calculated. Correlations that make electrons heavier are left out."], "structure": {"cell": {"a": 3.236, "c": 16.178}, "sites": [["Hf", "2g", 0, 0, 0.2007], ["Hf", "2g", 0, 0, 0.4002], ["Zr", "1a", 0, 0, 0], ["Ru", "1d", 0.5, 0.5, 0.5], ["Ru", "2h", 0.5, 0.5, 0.1016], ["Ru", "2h", 0.5, 0.5, 0.3008]], "relaxed_in": "r²SCAN", "starting_structure": "a calculated one from the Alexandria database"}, "values": {"plasma_frequency_eV": 4.09, "rms_fermi_velocity_1e5_m_per_s": 7.68, "resistivity_times_mean_free_path_1e-16_ohm_m2": 23.3, "lowest_plasma_frequency_eV": 3.88, "highest_plasma_frequency_eV": 4.2, "resistivity_times_mean_free_path_along_best_axis_1e-16_ohm_m2": 22.2, "resistivity_times_mean_free_path_along_worst_axis_1e-16_ohm_m2": 25.7}, "ground_state": {"method": "r²SCAN", "program": "dft", "energy_above_hull_meV_per_atom": 1, "magnetic_order": "none"}, "notes_on_the_results": {"notes": ["The plasma frequency is 4.20 eV in the ab plane and 3.88 along c, with a root mean square of 4.09. On their own k-mesh, these sums have 0.18 states per eV and atom at the Fermi level.", "The resistivity times λ is 22.2 × 10⁻¹⁶ Ω m² in the ab plane and 25.7 along c, with a harmonic mean of 23.3."]}, "run_times": {"this_property": ["r²SCAN single point with band energies (10 atoms, 288 k-points, bands at 56 k-points): 27 s on 4 vCPUs (AMD EPYC).", "r²SCAN single point with band energies, 9 runs (10 atoms, 288 k-points): from 12 s (bands at 128 k-points) to 35 s (bands at 983 k-points) on 16 vCPUs (AMD EPYC), summing to 3.8 min.", "BoltzTraP2, band interpolation and Boltzmann transport, 5 runs (10 atoms, 11 bands): from 7 s (56 irreducible k-points) to 32 s (1,965 irreducible k-points) on 4 vCPUs (AMD EPYC), summing to 67 s.", "Together these used 67 vCPU-minutes."]}}